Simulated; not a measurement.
{"formula": "MoCr22C6", "space_group": "Fm-3m", "property": "altermagnetism and spin splitting", "method": {"name": "r²SCAN", "program": "dft", "known_error": "Its classing of a given order agreed with a second analysis for all 137 antiferromagnets in our tests, so it is as sure as the calculated order and structure."}, "notes": ["The remaining notes are on the crystal's structure and ground state.", "r²SCAN puts the magnetic metals Cr, Fe and Co too low in energy beside many of their compounds, so one that has been made can seem unstable, most of all where that element is among its competing phases.", "r²SCAN can give a metal moments that are too large, or that the real one lacks, and can choose the wrong order."], "caution": "The crystal's structure or ground state is in some doubt; see the notes after the results.", "structure": {"cell": {"a": 10.717}, "sites": [["Mo", "4a", 0, 0, 0], ["Cr", "8c", 0.25, 0.25, 0.25], ["Cr", "32f", 0.3826, 0.3826, 0.3826], ["Cr", "48h", 0, 0.1716, 0.1716], ["C", "24e", 0.2729, 0, 0]], "relaxed_in": "r²SCAN", "starting_structure": "a calculated one from the Materials Project"}, "values": {"is_altermagnet": false, "largest_spin_moment_within_a_sphere_μB": 2.31}, "ground_state": {"method": "r²SCAN", "program": "dft", "energy_above_hull_meV_per_atom": 128, "magnetic_order": "antiferromagnetic"}, "notes_on_the_results": {"notes": ["In the calculated order, spins are opposed in all of the Cr3–Cr3 pairs at 2.38 Å and in all of the Cr1–Cr2 pairs at 2.46 Å. An element's sites are numbered as they come in the structure. The real crystal's pattern can be another.", "It isn't an altermagnet, since an inversion takes one spin's atoms to the other's, which makes the two spins' bands the same at every k-point. None of the orders that were searched is one.", "The remaining notes are on the crystal's structure and ground state.", "In its magnetic order, a distortion strains the crystal by up to 0.5% and shifts atoms by up to 0.04 Å, which is averaged out in the structure that is given."]}}